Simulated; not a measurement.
{"formula": "Au5In2", "space_group": "C2/c", "property": "Bader charges", "method": {"name": "r²SCAN, with Bader's analysis of the density", "program": "our DFT code", "known_error": "In our tests on over 100 crystals, our DFT code's and VASP's mean charges of an element differed by 0.01 e in the median, and by about 0.3 e at most, in perchlorates, where our DFT code's match a calculation with all the electrons."}, "notes": ["A Bader charge is not an oxidation state: in a salt it's usually smaller, and in an alloy it also counts how the atoms share the space.", "Our own script averages the atoms' charges, and gives any maximum of the density on a bond between two like atoms of a non-metal or metalloid to those atoms.", "Electrons between the atoms, as in an electride, count as an atom's unless the density has a maximum there.", "The values leave out spin–orbit coupling."], "structure": {"cell": {"a": 13.581, "b": 5.049, "c": 7.72, "beta": 96.86}, "sites": [["Au", "4e", 0, 0.1741, 0.25], ["Au", "8f", 0.0748, 0.3389, 0.6067], ["Au", "8f", 0.2229, 0.3705, 0.3285], ["In", "8f", 0.1324, 0.1672, 0.961]], "relaxed_in": "r²SCAN", "starting_structure": "a calculated one from the Alexandria database"}, "values": {"mean_charges_e": {"Au": -0.35, "In": 0.89}, "mean_basin_volumes_Å3": {"Au": 19.9, "In": 15.9}}, "ground_state": {"method": "r²SCAN", "program": "our DFT code", "energy_above_hull_meV_per_atom": 11, "magnetic_order": "none"}, "run_times": {"this_property": ["Our DFT code, r²SCAN single point with Bader charges (14 atoms, 360 k-points): 16 s on 16 vCPUs (AMD EPYC)."]}}